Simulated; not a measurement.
{"formula": "InTeI", "space_group": "P2_1/c", "property": "lattice thermal conductivity", "of": {"temperature_K": 300}, "method": {"name": "the phonons' Boltzmann equation with three-phonon, four-phonon and isotope scattering, and wave-like tunnelling between branches, on forces from r²SCAN+rVV10", "program": "The DFT code, phono3py 4.13 and FourPhonon 1.3, with our own scripts for the force constants", "known_error": "In our test of r²SCAN+rVV10 near 300 K on 14 crystals of layers or chains, and none of molecules, it was typically a factor of 1.4 from the measured value, and mostly too high."}, "notes": ["The conductivity is a mean over directions, for the perfect lattice as it is at 0 K, whether or not that survives to this temperature.", "The force constants were fitted to the forces in 118 randomly displaced supercells, with Born charges found by perturbation theory with r²SCAN.", "Across weak bonds the value is the least sure: in three layered crystals, other random supercells moved it by 11 to 24%, and the ratio of the best direction to the worst by up to 37%.", "The strongest bonds set the cubic forces' share, which says little of a loosely held atom.", "The carriers' medians are weighted by the heat that each mode carries, and that of the free path needn't be the product of the other two. These medians follow whichever modes still carry the heat, so more scattering can raise them.", "The carriers' speed along a direction is only its part that way, and the figures that name no direction are of the mean.", "Branches are counted from the lowest at each wavevector.", "The phonons' mesh has 729 wavevectors, and a listed mode's share of the heat is that of all its equivalent wavevectors together. The modes nearest Γ also stand for the longer waves that the mesh misses, so their shares, and those of the lowest frequencies, depend on the mesh. The four-phonon rates are sampled at random, so the lifetime and share of a mode that is scattered mostly that way can be far off.", "Tunnelling between branches is in the conductivity, and is left out of the shares of the heat and of the medians.", "Wavevectors q are in the reciprocal axes of the conventional cell.", "The values leave out spin–orbit coupling.", "The remaining notes are on the crystal's structure and ground state.", "The gap in r²SCAN+rVV10 is typically 20 to 30% too narrow, by our tests.", "With spin–orbit coupling a gap in r²SCAN+rVV10 is usually too narrow, so it needn't be nearer the real one than the gap without."], "structure": {"cell": {"a": 8.061, "b": 7.739, "c": 8.412, "beta": 116.94}, "sites": [["In", "4e", 0.0327, 0.1957, 0.3874], ["Te", "4e", 0.1921, 0.6384, 0.9348], ["I", "4e", 0.3362, 0.1101, 0.1004]], "relaxed_in": "r²SCAN+rVV10", "starting_structure": "a measured one from the Crystallography Open Database"}, "values": {"conductivity_W_per_m_K": 0.67, "conductivity_by_axis_W_per_m_K": {"a": 0.4, "b": 0.8, "c": 0.84}, "principal_conductivities_W_per_m_K": [0.35, 0.8, 0.85], "isotopically_pure_conductivity_W_per_m_K": 0.67, "conductivity_in_100_nm_grains_W_per_m_K": 0.57, "conductivity_by_axis_within_one_100_nm_grain_W_per_m_K": {"a": 0.35, "b": 0.68, "c": 0.72}, "frequency_below_which_heat_is_carried_in_100_nm_grains_cm-1": {"50%": 25, "90%": 64}, "percent_of_heat_by_the_lowest_three_branches_in_100_nm_grains": 57, "lattice_thermal_diffusivity_mm2_per_s": 0.64, "isochoric_heat_capacity_MJ_per_m3_K": 1.04, "heat_carriers": {"median_free_path_nm": 10, "median_speed_km_per_s": 1.1, "median_lifetime_ps": 9.6, "percent_of_heat_capacity_that_carries_half_the_heat": 2.5}, "heat_carriers_along_the_best_direction": {"median_speed_km_per_s": 0.85, "median_lifetime_ps": 8.9, "percent_of_heat_capacity_that_carries_half_the_heat": 1.8}, "heat_carriers_along_the_worst_direction": {"median_speed_km_per_s": 0.56, "median_lifetime_ps": 9.3, "percent_of_heat_capacity_that_carries_half_the_heat": 1.6}, "frequency_below_which_heat_is_carried_cm-1": {"50%": 22, "90%": 62}, "percent_of_heat_by_frequency_cm-1": {"0 to 10": 12, "10 to 20": 31, "20 to 30": 22, "30 to 40": 13, "40 to 50": 5, "50 to 60": 5, "60 to 70": 6, "70 to 80": 1, "over 80": 5}, "percent_of_heat_by_branch": {"1": 20, "2": 25, "3": 19, "4": 4, "5": 4, "6": 4, "7 to 36": 26}, "modes_that_carry_the_most_heat": [{"branch": 3, "at": "q = (0, 1/9, 0)", "equivalent_wavevectors": 2, "frequency_cm-1": 13, "speed_km_per_s": 2.6, "lifetime_ps": 37, "percent_of_heat": 1.8}, {"branch": 3, "at": "q = (0, 1/9, 1/9)", "equivalent_wavevectors": 4, "frequency_cm-1": 17, "speed_km_per_s": 2.4, "lifetime_ps": 20, "percent_of_heat": 1.5}, {"branch": 2, "at": "q = (0, 1/9, 0)", "equivalent_wavevectors": 2, "frequency_cm-1": 8, "speed_km_per_s": 1.6, "lifetime_ps": 80, "percent_of_heat": 1.5}, {"branch": 3, "at": "q = (1/9, 1/9, 0)", "equivalent_wavevectors": 4, "frequency_cm-1": 14, "speed_km_per_s": 2.3, "lifetime_ps": 21, "percent_of_heat": 1.4}, {"branch": 3, "at": "q = (0, 0, 1/9)", "equivalent_wavevectors": 2, "frequency_cm-1": 12, "speed_km_per_s": 2.3, "lifetime_ps": 36, "percent_of_heat": 1.4}, {"branch": 3, "at": "q = (1/9, 1/9, −1/9)", "equivalent_wavevectors": 4, "frequency_cm-1": 18, "speed_km_per_s": 2.5, "lifetime_ps": 17, "percent_of_heat": 1.3}, {"branch": 2, "at": "q = (0, 1/9, 1/9)", "equivalent_wavevectors": 4, "frequency_cm-1": 9, "speed_km_per_s": 1.4, "lifetime_ps": 51, "percent_of_heat": 1.3}, {"branch": 2, "at": "q = (1/9, 0, −1/9)", "equivalent_wavevectors": 2, "frequency_cm-1": 7, "speed_km_per_s": 1.5, "lifetime_ps": 72, "percent_of_heat": 1.2}], "heat_capacity_weighted_anharmonic_linewidth_percent_of_frequency": 2.5, "cubic_forces_at_classical_thermal_displacements_percent_of_harmonic": 20, "four_phonon_percent_of_heat_carrying_phonons_scattering": 19, "tunnelling_percent_of_conductivity": 10}, "ground_state": {"method": "r²SCAN+rVV10", "program": "dft", "energy_above_hull_meV_per_atom": 0, "magnetic_order": "none"}, "notes_on_the_results": {"notes": ["The direction of the lowest principal value lies 8° from the normal to b and c.", "The conductivity would be 27% higher without four-phonon scattering, and 1% lower in the relaxation-time approximation.", "Our own correction for the longest sound waves, which phono3py's mesh samples poorly, gives 8% of the conductivity.", "The grains' walls are taken to scatter every phonon. The conductivity in grains includes 0.07 W/(m K) of tunnelling, which was calculated again with the walls' scattering added to the modes' widths. The values by axis within one grain include tunnelling.", "Tunnelling isn't calculated again for the mean values without four-phonon scattering and with one isotope of each element, but is held at 0.07 W/(m K).", "By the fitted force constants, the lowest optical mode at Γ is 25 cm⁻¹, with 51% of its kinetic energy on I, 26% on Te and 23% on In; and the lowest mode of the waves that double the cell, at q = (1/2, 0, 0), is 10 cm⁻¹, moving the atoms mostly along b, with 35% of its kinetic energy on Te, 33% on In and 32% on I. Under 40 cm⁻¹ the fit can be off by tens of cm⁻¹, and can hide a weak instability. A mode can be low because its atoms are heavy, so these shares needn't show which atom is held most loosely.", "A separate calculation of its harmonic spectrum, by frozen waves, found no imaginary mode at its own wavevectors."]}, "run_times": {"this_property": ["Drawing of randomly displaced supercells: 1 s on 4 vCPUs (AMD EPYC).", "r²SCAN+rVV10 single point, 122 runs: from 9 s (36 atoms, 4 k-points) to 58 s (60 atoms, 12 k-points) on 16 vCPUs, summing to 33 min.", "r²SCAN DFPT permittivity and Born charges with their ground state (12 atoms, 32 k-points, 120-point k-mesh for the density and further k-points of its own for the field's response): 94 s on 16 vCPUs (AMD EPYC).", "phono3py and FourPhonon, phonon Boltzmann transport with three-phonon scattering and randomly sampled four-phonon processes, after a fit of force constants to given forces (12 atoms, 729 three-phonon q-points): 7.3 min on 16 vCPUs (Intel Xeon).", "Together these used 11 vCPU-hours."]}}